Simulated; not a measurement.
{"formula": "Bi2FeSbO8", "space_group": "Cmmm", "property": "lattice thermal conductivity", "of": {"temperature_K": 300}, "method": {"name": "harmonic phonons by finite displacements in r²SCAN+U", "program": "Our DFT code for the forces and phonopy 4.13 for the interpolation, with our own scripts for the force constants and sums", "known_error": "In our tests of r²SCAN, 11 of 136 crystals with a measured structure had an imaginary mode, and in 7 crystals whose lowest mode was at 20i to 73i cm⁻¹, VASP's lay within 9 cm⁻¹ of it."}, "notes": ["The electrons are smeared by 0.15 eV, which weakens any anomaly that comes from the Fermi surface.", "r²SCAN can invent an imaginary mode in a magnetic metal: in our test it gave a stable ferromagnet (hcp Co) a large one, in two programs.", "The k-points can move a metal's low modes far: in our tests a denser mesh raised one by half in one metal, and made a large imaginary one real in another.", "Wavevectors q are in the reciprocal axes of the conventional cell.", "The vibrations are calculated without spin–orbit coupling, which can shift them with such heavy atoms.", "The remaining notes are on the crystal's structure and ground state.", "r²SCAN+U can choose the wrong magnetic order, or give one to a crystal that really has none."], "caution": "Some of these results are doubtful; see the notes after them.", "values": {"conductivity_W_per_m_K": null}, "structure": {"cell": {"a": 6.853, "b": 6.957, "c": 6.632}, "sites": [["Bi", "4k", 0, 0, 0.2449], ["Fe", "2b", 0.5, 0, 0], ["Sb", "2c", 0.5, 0, 0.5], ["O", "4g", 0.2152, 0, 0], ["O", "4h", 0.21, 0, 0.5], ["O", "8n", 0, 0.32, 0.261]], "relaxed_in": "r²SCAN+U (U = 2.5 eV on Fe)", "starting_structure": "a calculated one from the Alexandria database"}, "ground_state": {"method": "r²SCAN+U", "program": "our DFT code", "energy_above_hull_meV_per_atom": 124, "magnetic_order": "ferromagnetic", "kind_of_order_is_decided_in_this_method": false}, "notes_on_the_results": {"notes": ["No conductivity was calculated, since the Boltzmann equation needs every phonon to be real.", "The imaginary modes weren't calculated again with more k-points, although too few can make one where the bands are steep.", "There are imaginary modes at 3 of the 6 wavevectors that were calculated. The lowest calculated mode is 236i cm⁻¹ at q = (1/2, 1/2, 0). It has 100% of its kinetic energy on O. O moves furthest. So the crystal, as calculated, would distort at 0 K, unless zero-point motion prevents it. Heat can make such a structure stable, which harmonic phonons can't show.", "The remaining notes are on the crystal's structure and ground state.", "The magnetic order is undecided, since the lowest states are too close to rank with confidence.", "The crystal comes out as a metal with its U, which suits insulators: a U favours moments, and an order of charges or orbitals that would open a gap can be missed."]}, "run_times": {"this_property": ["Our DFT code, r²SCAN+U single point, 55 runs (spin-polarised): from 19 s (12 atoms, 512 k-points) to 2.7 min (24 atoms, 256 k-points) on 16 vCPUs (AMD EPYC), summing to 86 min.", "phonopy, phonon spectrum and thermal properties from given force constants (12 atoms): 2 s on 4 vCPUs (AMD EPYC).", "phonopy, phonon density of states from given force constants (12 atoms): 2 s on 4 vCPUs (AMD EPYC).", "Together these used 23 vCPU-hours."]}}